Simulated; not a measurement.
{"formula": "Nb3NiAl3Ge2", "space_group": "P-62m", "property": "Bader charges", "method": {"name": "r²SCAN, with Bader's analysis of the density", "program": "our DFT code", "known_error": "In our tests on over 100 crystals, our DFT code's and VASP's mean charges of an element differed by 0.01 e in the median, and by about 0.3 e at most, in perchlorates, where our DFT code's match a calculation with all the electrons."}, "notes": ["A Bader charge is not an oxidation state: in a salt it's usually smaller, and in an alloy it also counts how the atoms share the space.", "Our own script averages the atoms' charges, and gives any maximum of the density on a bond between two like atoms of a non-metal or metalloid to those atoms.", "Electrons between the atoms, as in an electride, count as an atom's unless the density has a maximum there."], "structure": {"cell": {"a": 6.645, "c": 3.569}, "sites": [["Nb", "3f", 0.4002, 0, 0], ["Ni", "1a", 0, 0, 0], ["Al", "3g", 0.7565, 0, 0.5], ["Ge", "2d", "1/3", "2/3", 0.5]], "relaxed_in": "r²SCAN", "starting_structure": "a calculated one from the Alexandria database"}, "values": {"mean_charges_e": {"Nb": 0.77, "Ni": -3.01, "Al": 1.59, "Ge": -2.03}, "mean_basin_volumes_Å3": {"Nb": 15.8, "Ni": 22.2, "Al": 7.5, "Ge": 22.1}}, "ground_state": {"method": "r²SCAN", "program": "our DFT code", "energy_above_hull_meV_per_atom": 86, "magnetic_order": "none"}, "run_times": {"this_property": ["Our DFT code, r²SCAN single point with Bader charges (9 atoms, 896 k-points): 63 s on 4 vCPUs (Intel Xeon)."]}}